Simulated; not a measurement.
{"formula": "MgCoF4", "space_group": "I4_1md", "property": "quasiparticle band gap", "method": {"name": "G₀W₀ from r²SCAN, without phonons or spin–orbit coupling, but for the values that name the coupling", "program": "VASP 6.6.1", "known_error": "In our tests on 16 magnetic insulators of 3d metals, G₀W₀ from r²SCAN missed the measured gap, mostly an optical one, by 0.35 eV on average and by 1.1 at worst, and was usually too narrow."}, "notes": ["The d orbitals of Co are filled as in the ground state, but neither r²SCAN nor G₀W₀ has a U.", "Excitations within a partly filled d shell can absorb light far below this gap.", "VASP gives the quasiparticle levels, in the ground state's magnetic order, and our own scripts extrapolate them in k-points and basis and interpolate them between k-points.", "Coordinates of k are in the reciprocal axes of the conventional cell.", "The remaining notes are on the crystal's structure and ground state.", "r²SCAN+U can choose the wrong magnetic order, or give one to a crystal that really has none."], "caution": "Some of these results are doubtful; see the notes after them.", "values": {"band_gap_eV": 6.45, "gap_type": "indirect, but nearly direct", "valence_top_at": "zone-boundary point k = (1, 0, 0)", "conduction_bottom_at": "zone-boundary point k = (0.5, 0, 0.5)", "least_direct_gap_eV": 6.49, "least_direct_gap_at": "zone-boundary point k = (1, 0, 0)", "numerical_error_eV": 0.1, "band_gap_with_spin_orbit_eV": 6.44, "band_gap_in_r²SCAN_eV": 1.97, "quasiparticle_weight_at_valence_top": 0.76, "quasiparticle_weight_at_conduction_bottom": 0.75}, "structure": {"cell": {"a": 6.591, "c": 6.232}, "sites": [["Mg", "4a", 0, 0, 0], ["Co", "4a", 0, 0, 0.4971], ["F", "8b", 0, 0.1953, 0.7554], ["F", "8b", 0, 0.1979, 0.2411]], "relaxed_in": "r²SCAN+U (U = 2.3 eV on Co)", "starting_structure": "a calculated one from the Alexandria database"}, "ground_state": {"method": "r²SCAN+U", "program": "our DFT code", "energy_above_hull_meV_per_atom": 2, "band_gap_eV": 4.0, "magnetic_order": "antiferromagnetic"}, "notes_on_the_results": {"notes": ["Other k-points, in another valley or along a flat band, lie so near an edge in energy that whether the gap is direct is too close to tell.", "By their charge within the atoms' spheres, the states at the top are 85% Co d, and those at the bottom 87% Co d. In these runs r²SCAN's own gap is 1.97 eV. The electrons' permittivity ε∞, in the RPA on r²SCAN's orbitals, is 2.2 on the finest mesh. The quasiparticles' weights Z are 0.76 at the top and 0.75 at the bottom.", "Convergence: meshes of 4, 8 and 27 k-points, with the screening and the empty bands cut off at 100 eV, put the two edge states 7.10 eV apart. Extrapolating the mesh changes that by 0.00 eV, and extrapolating the basis by −0.65 eV. These steps are numerical, and only their sum is G₀W₀'s gap. The basis's effect was found on a coarse mesh, with cutoffs of up to 390 eV, and carried to these states by a fit on their orbitals. The gap's numerical error is about ±0.10 eV, mostly from the basis.", "With spin–orbit coupling and the spins along c, the gap is 6.44 eV. The shifts are those of like states in self-consistent r²SCAN+U, at the edges' k-points and others near them in energy. That run has a U of 4 eV, starts from the collinear filling of the d orbitals, and tries no other."]}, "run_times": {"this_property": ["Our DFT code, r²SCAN+U single point with band energies (12 atoms, 256 k-points, bands at 7 k-points, spin-polarised): 36 s on 4 vCPUs (Intel Xeon)."]}}